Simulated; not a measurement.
{"formula": "Ca3MnN4", "space_group": "Pmn2_1", "property": "magnetic moments under pressure", "method": {"name": "r²SCAN, from cells of slightly less and more volume with the shape and atoms relaxed, at 0 K", "program": "dft", "known_error": "In our tests of r²SCAN on three strongly magnetic metals, the net moment's fall with pressure was within 12% of the measured one in two of them, but three times too small in YFe₂, and in 29 crystals whose d ln m/d ln V was 1 or more, another meta-GGA found no magnetic order in half, and typically differed by a factor of two in the rest."}, "notes": ["The remaining notes are on the crystal's structure and ground state.", "r²SCAN can give a metal moments that are too large, or that the real one lacks, and can choose the wrong order."], "caution": "Some of these results are doubtful; see the notes after them.", "structure": {"cell": {"a": 7.446, "b": 6.451, "c": 5.141}, "sites": [["Ca", "2a", 0, 0.1396, 0], ["Ca", "4b", 0.2415, 0.3263, 0.5009], ["Mn", "2a", 0, 0.8183, 0.4473], ["N", "2a", 0, 0.0863, 0.5173], ["N", "2a", 0, 0.8093, 0.1164], ["N", "4b", 0.2006, 0.6931, 0.5319]], "relaxed_in": "r²SCAN", "starting_structure": "a guess, made by putting other elements into a known structure and scaling its cell"}, "values": {"log_moment_slope_with_log_volume": 0.54, "hydrostatic_bulk_modulus_GPa": 90.5}, "ground_state": {"method": "r²SCAN", "program": "dft", "energy_above_hull_meV_per_atom": 111, "magnetic_order": "ferromagnetic", "kind_of_order_is_decided_in_this_method": false}, "notes_on_the_results": {"notes": ["With 2% less and more volume (steps of 0.02 in ln V), and the shape and atoms relaxed, in the same magnetic order, the pressure changes by +1.89 and −1.73 GPa, which is a bulk modulus of 90.5 GPa. Each 1% of volume changes a by 0.22%, b by 0.23% and c by 0.54%.", "The integral of the spin density's size, which is 0.18 μB per atom, changes by −1.05% when squeezed and by +1.10% when stretched, so d ln m/d ln V is 0.54. The net moment doesn't change.", "In this method a strain lowers the structure's energy, so it is mechanically unstable, and these results are for it with its symmetry kept.", "The remaining notes are on the crystal's structure and ground state.", "The magnetic order is undecided, since the lowest states are too close to rank with confidence.", "Without a U, r²SCAN may turn an insulating nitride with moments into a metal: in our tests HSE06 opened a gap of over 0.3 eV in 12 of 40 such metals."]}, "run_times": {"this_property": ["r²SCAN relaxation in a fixed cell, 8 runs (16 atoms, 350 k-points, spin-polarised): from 55 s (2 steps) to 2.8 min (5 steps) on 16 vCPUs, summing to 14 min."]}}